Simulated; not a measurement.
{"formula": "Sr8Pd3Pt2", "space_group": "Cmmm", "property": "electric field gradients and quadrupole couplings", "method": {"name": "r²SCAN", "program": "dft", "known_error": "In our tests on 74 crystals, 83 quadrupole couplings of various elements lay typically 10% from the measured ones, and within 25% four times in five, though small ones can be far off."}, "notes": ["Spin–orbit coupling is left out, which can move the gradients at and beside Pt. In our tests it moved some heavy elements' by next to nothing, and Bi's in Bi₂Se₃ by over half."], "caution": "Some of these results are doubtful; see the notes after them.", "structure": {"cell": {"a": 10.468, "b": 14.8, "c": 5.21}, "sites": [["Sr", "4i", 0, 0.1268, 0], ["Sr", "4i", 0, 0.3754, 0], ["Sr", "8q", 0.2477, 0.3743, 0.5], ["Pd", "2c", 0.5, 0, 0.5], ["Pd", "4g", 0.2516, 0, 0], ["Pt", "4j", 0, 0.249, 0.5]], "relaxed_in": "r²SCAN", "starting_structure": "a calculated one from the Alexandria database"}, "values": {"sites": null}, "ground_state": {"method": "r²SCAN", "program": "dft", "energy_above_hull_meV_per_atom": 40, "magnetic_order": "none"}, "notes_on_the_results": {"notes": ["The gradients are for atoms at rest. Vzz is the tensor's principal value of largest size, in 10²¹ V/m², and η its asymmetry. A site's number counts its element's sites in the structure's order. None is given as a value, since a gradient at Pt didn't settle.", "The gradient at Pt didn't settle, since its Vzz of about +0.28 changes by 0.21 on a coarser mesh of k-points.", "Vzz at other sites: Sr1 +0.53, Sr2 +3.20 (with η = 0.81, so of unsure sign), Sr3 −3.24, Pd1 +0.75, Pd2 +0.79.", "At another element's site that isn't called unsure, a coarser mesh of k-points may change the gradient by up to a quarter, or by 0.04 × 10²¹ V/m² where it is small."]}, "run_times": {"this_property": ["r²SCAN single point with electric field gradients, 2 runs (13 atoms, 800 eV cutoff): 34 s (240 k-points) and 53 s (432 k-points) on 16 vCPUs (AMD EPYC)."]}}